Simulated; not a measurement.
{"material": "amorphous Si₄₀La₃₇Al₂₃ oxide", "nominal_atomic_percent": {"Al": 8.52, "La": 13.7, "O": 62.96, "Si": 14.81}, "how_its_cells_were_made": "The learned potential PET-MAD-S 1.6 cooled 6 melts of about 99 atoms (starting temperature 3900 to 4400 K) at 85 to 96 K/ps, with its pressure corrected to DFT's, to 45% of their starting temperature, and then to 300 K in a few ps. VASP, in r²SCAN+rVV10 without spin, then relaxed each glass's atoms and volume at 0 K. Springs kept the hot anions from pairing. So fast a quench leaves more disorder than a real glass has, and the composition may really crystallise or unmix.", "cell": "Number 5 of 6. One cell's values scatter about the glass's.", "atoms_in_the_cell": {"Al": 8, "La": 14, "O": 63, "Si": 15}, "structure": {"method": "A learned potential's quench, last relaxed in r²SCAN+rVV10 by our DFT code.", "cubic_cell_side_angstrom": 11.113, "positions_angstrom": {"Al": [[11.1, 5.21, 7.96], [5.21, 1.95, 5.64], [4.67, 8.65, 8.3], [8.76, 2.49, 10.07], [6.63, 11.06, 3.8], [2.5, 6.23, 1.48], [7.35, 8.98, 5.3], [1.6, 9.95, 5.22]], "La": [[4.73, 5.33, 9.82], [1.43, 9.67, 1.64], [9.35, 8.59, 0.26], [1.02, 3.55, 0.47], [7.09, 10.9, 8.33], [3.76, 1.1, 9.83], [7.34, 3.94, 1.54], [4.18, 8.21, 4.08], [0.61, 9.21, 8.23], [9.78, 10.63, 3.51], [9.02, 3.41, 5.8], [10.18, 6.25, 2.92], [3.08, 1.38, 3.33], [7.64, 6.74, 7.7]], "O": [[8.23, 2.34, 8.37], [1.01, 2.54, 2.73], [1.11, 6.52, 7.4], [9.85, 1.83, 4.08], [9.47, 6.05, 0.8], [5.33, 3.45, 11.08], [1.43, 0.45, 10.69], [11.02, 9.61, 5.71], [5.41, 8.45, 1.35], [3.44, 9.45, 11.08], [10.63, 8.53, 2.27], [3.3, 2.16, 1.08], [4.8, 0.58, 6.67], [8.97, 8.34, 4.71], [5.03, 5.32, 5.23], [6.76, 7.14, 5.38], [8.52, 4.18, 10.43], [1.05, 8.49, 10.55], [6.36, 6.02, 0.58], [9.87, 7.99, 7.29], [6.59, 2.73, 6.41], [6.53, 4.53, 8.32], [2.61, 3.85, 9.72], [7.29, 9.09, 7.07], [2.21, 10.49, 6.93], [2.65, 7.65, 2.45], [9.79, 3.51, 1.96], [2.45, 5.55, 5.23], [8.85, 6.87, 9.65], [2.14, 8.17, 5.47], [3.53, 4.46, 7.37], [5.48, 1.18, 4.12], [4.48, 9.04, 6.6], [6.11, 9.4, 4.06], [3.35, 10.46, 4.82], [11.11, 6.95, 5.13], [3.78, 10.32, 2.32], [10.64, 4.24, 4.32], [7.74, 10.26, 10.73], [2.77, 1.92, 8.0], [0.91, 3.79, 7.56], [5.76, 1.91, 8.81], [7.89, 7.83, 1.95], [5.56, 7.24, 8.74], [5.81, 6.51, 3.05], [7.65, 1.72, 0.14], [5.07, 10.21, 9.0], [3.41, 4.74, 1.31], [10.41, 10.88, 0.94], [9.52, 5.09, 7.18], [2.96, 8.34, 8.78], [7.52, 0.09, 2.24], [10.32, 10.55, 9.44], [5.51, 11.11, 0.56], [0.92, 5.55, 1.63], [7.6, 4.85, 4.16], [10.87, 5.15, 9.74], [5.3, 3.31, 2.53], [10.38, 1.95, 10.4], [3.79, 3.02, 5.22], [3.06, 6.8, 10.96], [7.93, 10.81, 4.99], [1.12, 10.79, 3.71]], "Si": [[6.69, 2.97, 8.05], [10.18, 8.2, 5.74], [9.43, 5.55, 10.4], [10.92, 0.41, 10.62], [6.45, 7.21, 1.66], [4.35, 3.42, 1.25], [1.48, 6.73, 5.85], [4.62, 9.81, 1.06], [6.39, 5.87, 4.46], [3.69, 4.57, 5.74], [2.37, 3.45, 8.15], [10.65, 2.99, 3.25], [3.79, 10.49, 6.4], [2.63, 8.2, 10.33], [7.17, 0.24, 0.65]]}}, "density": {"method": "The volume that VASP's r²SCAN+rVV10 gave after the learned potential's quench.", "known_error": "It was 4% from the measured density (root mean square) in 45 oxide glasses and dense films.", "g_per_cm3": 4.34}, "thermal_conductivity": {"method": "Calculated by the harmonic theory of Allen and Feldman, in r²SCAN+rVV10 without spin, by our plane-wave PAW DFT code. That relaxed the cell's atoms again at its volume, to 0.003 eV/Å, and found its force constants by perturbation theory, at 500 eV and Γ. They were interpolated to 4×4×4 wavevectors, with the long-ranged forces of the Born charges. A mode's diffusivity sums its couplings to the others by the heat flux, and we gave that sum's delta function a Gaussian's standard deviation of 1.3 meV, which is four spacings of the lower half of the modes. The modes have Bose–Einstein statistics, and the structure is frozen at every temperature. Anharmonicity, the long free paths of sound waves, any electrons' heat and a film's interfaces are left out.", "known_error": "It usually reads low, and it failed its check on films. For about 55 bulk oxide glasses at room temperature, it gave a median 0.8 of the measured value, and 0.65 to 1.1 for eight in ten. About a quarter of those were measured as diffusivities, which we multiplied by our own heat capacities. For 19 oxide and nitride films the median was 0.8 too, but that range was 0.5 to 1.6, and it predicted the changes between one laboratory's films no better than assuming none. In–Zn and In–Ga–Zn oxides read 0.45 to 0.75, and no oxide of Hf or Zr could be checked. Other temperatures are nearly unchecked, and the cold values can be much lower still, as Si₃N₄'s was at 100 K.", "at_300_k_w_per_m_k": 0.678, "along_x_y_and_z_at_300_k_w_per_m_k": [0.728, 0.674, 0.632], "by_temperature_w_per_m_k": {"100 K": 0.35, "150 K": 0.478, "200 K": 0.567, "250 K": 0.631, "300 K": 0.678, "400 K": 0.739, "500 K": 0.776, "600 K": 0.799}}, "dielectric_response": {"method": "Perturbation theory in r²SCAN+rVV10 by our DFT code, on a shifted 2×2×2 mesh, with the ions' part from the harmonic modes at Γ. One soft mode can dominate that part in a cell.", "known_error": "These weren't themselves checked against measurements. In 356 oxide cells both constants were a median 2% above those of a method in VASP, whose static constant erred by about 25% against measured oxides. That one was 1.6 to 1.8 times too high for five of nine films with much La or Zr, and only 0.4 to 0.6 of the four highest measured constants, those of Nb₂O₅, SrTa₂O₆, LaLuO₃ and a bismuth borate.", "electronic_dielectric_constant": 3.15, "static_dielectric_constant": 12.3, "mean_born_charges_e": {"Al": 2.75, "La": 4.0, "O": -1.99, "Si": 3.16}}, "run_times": ["r²SCAN+rVV10 relaxation, perturbation theory with a field and Allen–Feldman sums in our DFT code (100 atoms): 504 s on 16 vCPUs (AMD EPYC)."]}